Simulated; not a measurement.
{"formula": "MgIn4Ga", "space_group": "Pmmm", "property": "electric field gradients and quadrupole couplings", "method": {"name": "r²SCAN", "program": "dft", "known_error": "In our tests on 74 crystals, 83 quadrupole couplings of various elements lay typically 10% from the measured ones, and within 25% four times in five, though small ones can be far off."}, "notes": ["The gradients are for atoms at rest. Vzz is the tensor's principal value of largest size. A coupling is the size of eQVzz/h, for the isotope's tabulated quadrupole moment Q (Stone, IAEA, INDC(NDS)-0833, 2021). A site's number counts its element's sites in the structure's order.", "Spin–orbit coupling is left out, which can move the gradients at and beside In. In our tests it moved some heavy elements' by next to nothing, and Bi's in Bi₂Se₃ by over half.", "At Mg, In1 and In2, a coarser mesh of k-points may change the gradient by up to a quarter, or by 0.04 × 10²¹ V/m² where it is small."], "caution": "Some of these results are doubtful; see the notes after them.", "structure": {"cell": {"a": 3.195, "b": 3.437, "c": 13.092}, "sites": [["Mg", "1a", 0, 0, 0], ["In", "2s", 0.5, 0, 0.3536], ["In", "2t", 0.5, 0.5, 0.1578], ["Ga", "1g", 0, 0.5, 0.5]], "relaxed_in": "r²SCAN", "starting_structure": "a calculated one from the Alexandria database"}, "values": {"sites": {"Mg": {"Vzz_1e21_V_per_m2": -0.37, "asymmetry": 0.9, "isotope": "25Mg", "quadrupole_coupling_size_MHz": 1.76, "highest_NQR_line_MHz": 0.473}, "In1": {"Vzz_1e21_V_per_m2": -3.35, "asymmetry": 0.2, "isotope": "115In", "quadrupole_coupling_size_MHz": 62.5, "highest_NQR_line_MHz": 10.4}, "In2": {"Vzz_1e21_V_per_m2": 3.3, "asymmetry": 0.78, "isotope": "115In", "quadrupole_coupling_size_MHz": 61.6, "highest_NQR_line_MHz": 9.74}, "Ga": {"Vzz_1e21_V_per_m2": -2.17, "asymmetry": 0.46, "Vzz_axis": "along c", "isotope": "69Ga", "quadrupole_coupling_size_MHz": 8.99, "highest_NQR_line_MHz": 4.65}}}, "ground_state": {"method": "r²SCAN", "program": "dft", "energy_above_hull_meV_per_atom": 49, "magnetic_order": "none"}, "notes_on_the_results": {"notes": ["By Löwdin's projections, Ga's p orbital along the axis of Vzz holds 0.65 electrons, and the two across it 0.59 each on average. These counts move charge from anions to cations, so they compare only between sites with like neighbours, and to about 0.03 electron. In our tests an imbalance of under 0.2 electron followed the gradient poorly.", "Where the asymmetry is near 1, Vzz's sign and axis say little.", "The remaining notes are on the crystal's structure and ground state.", "The crystal's relaxation began in space group P2/m with 6 atoms in the primitive cell, and ended within 0.03 Å of the higher symmetry of space group Pmmm."]}, "run_times": {"this_property": ["r²SCAN single point with electric field gradients (6 atoms, 2,736 k-points): 10 s on 16 vCPUs (AMD EPYC).", "r²SCAN single point with electric field gradients (6 atoms, 1,320 k-points): 43 s on 4 vCPUs (Intel Xeon).", "r²SCAN single point (6 atoms, 624 k-points): 49 s on 4 vCPUs (Intel Xeon).", "Together these used 8.8 vCPU-minutes."]}}